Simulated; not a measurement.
{"formula": "Ag2Zn3Al", "space_group": "C2/c", "property": "electric field gradients and quadrupole couplings", "method": {"name": "r²SCAN", "program": "dft", "known_error": "In our tests on 74 crystals, 83 quadrupole couplings of various elements lay typically 10% from the measured ones, and within 25% four times in five, though small ones can be far off."}, "notes": ["The gradients are for atoms at rest. Vzz is the tensor's principal value of largest size. A coupling is the size of eQVzz/h, for the isotope's tabulated quadrupole moment Q (Stone, IAEA, INDC(NDS)-0833, 2021). A site's number counts its element's sites in the structure's order."], "caution": "Some of these results are doubtful; see the notes after them.", "structure": {"cell": {"a": 13.393, "b": 5.528, "c": 4.999, "beta": 90}, "sites": [["Ag", "8f", 0.1639, 0.127, 0.4033], ["Zn", "4e", 0, 0.3849, 0.25], ["Zn", "8f", 0.1656, 0.3777, 0.9143], ["Al", "4e", 0, 0.87, 0.25]], "relaxed_in": "r²SCAN", "starting_structure": "a calculated one from the Alexandria database"}, "values": {"sites": {"Ag": {"Vzz_1e21_V_per_m2": -1.31, "asymmetry": 0.58}, "Zn1": {"Vzz_1e21_V_per_m2": 1.97, "asymmetry": 0.67, "isotope": "67Zn", "quadrupole_coupling_size_MHz": 5.81, "highest_NQR_line_MHz": 1.62}, "Zn2": {"Vzz_1e21_V_per_m2": 1.34, "asymmetry": 0.51, "isotope": "67Zn", "quadrupole_coupling_size_MHz": 3.95, "highest_NQR_line_MHz": 1.13}, "Al": {"Vzz_1e21_V_per_m2": 0.76, "asymmetry": 0.67, "Vzz_axis": "along c", "isotope": "27Al", "quadrupole_coupling_size_MHz": 2.71, "highest_NQR_line_MHz": 0.757}}}, "ground_state": {"method": "r²SCAN", "program": "dft", "energy_above_hull_meV_per_atom": 47, "magnetic_order": "none"}, "notes_on_the_results": {"notes": ["At Al, a coarser mesh of k-points changes the gradient by 7%.", "By Löwdin's projections, Al's p orbital along the axis of Vzz holds 0.92 electrons, and the two across it 1.07 each on average. These counts move charge from anions to cations, so they compare only between sites with like neighbours, and to about 0.03 electron. In our tests an imbalance of under 0.2 electron followed the gradient poorly.", "At Ag, Zn1 and Zn2, a coarser mesh of k-points may change the gradient by up to a quarter, or by 0.04 × 10²¹ V/m² where it is small."]}, "run_times": {"this_property": ["r²SCAN single point with electric field gradients, 2 runs (12 atoms): 13 s (480 k-points) and 27 s (1,008 k-points) on 16 vCPUs (AMD EPYC).", "r²SCAN single point (12 atoms, 480 k-points): 21 s on 16 vCPUs (AMD EPYC).", "Together these used 16 vCPU-minutes."]}}